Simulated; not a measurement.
{"formula": "CuI", "space_group": "F-43m", "property": "an insulator's band gap by Slater's half-occupation idea, a semilocal stand-in for GW", "method": {"name": "the DFT-1/2 method, starting from the crystal as relaxed in r²SCAN+rVV10", "program": "VASP 6.6.1; Quantum ESPRESSO 7.5 for the free atoms' tabulated potentials", "run_in": "PBEsol-1/2", "in_general": "Ferreira, Marques and Teles's method (2008) adds to PBEsol the change in an atom's potential on losing half an electron, cut off to give the widest gap. It is self-consistent, without spin–orbit coupling. Against Tran and Blaha's measured gaps (2017), ours average 0.3 eV too wide for 32 semiconductors (at worst 1.0), and too narrow for five wide-gap oxides (0.5), seven wide-gap halides (1.0), and copper(I) oxide and halides (0.9). Quantum ESPRESSO's atomic code gives that change in the potential, and VASP the levels. Our own scripts trim the change, add it to the PAW data, choose the shells and radii, and find the band edges.", "caveats": ["The compounds of copper(I) that we compared with measurement have much Cu d at the top too. On average the gaps of three halides and an oxide came out 0.9 eV too narrow, and those of six chalcopyrites with S, Se or Te 0.3 eV.", "Its base functional and its rule for d shells were kept here partly because the alternatives overshot measured gaps further, and this crystal may have been among those compared."]}, "notes": ["In plain PBEsol, the valence top's projection on the atoms' orbitals is 64% Cu d and 35% I p. Half an electron was taken from each of Cu 3d and I 5p."], "values": {"band_gap_in_PBEsol-1/2_in_eV": 2.85, "excess_of_the_least_direct_gap_over_the_band_gap_in_PBEsol-1/2_in_eV": 0}, "structure": {"cell": {"a": 5.981}, "sites": [["Cu", "4a", 0, 0, 0], ["I", "4c", 0.25, 0.25, 0.25]], "relaxed_in": "r²SCAN+rVV10", "starting_structure": "a measured one from the Crystallography Open Database"}, "notes_on_the_results": {"notes": ["Band gap in PBEsol-1/2, by VASP, on the structure that r²SCAN+rVV10 gave: 2.85 eV, direct, at Γ.", "The radii were scanned on a coarser k-mesh, where plain PBEsol gives a gap of 1.12 eV. With Cu 3d's potential cut off at 0.85, 1.00 and 1.17 Å, the gap is 2.77, 2.85 and 2.78 eV, against 1.71 without it, so 1.00 Å was taken. With I 5p's potential cut off at 1.71, 2.00 and 2.34 Å, the gap is 2.69, 2.85 and 2.69 eV, against 1.92 without it, so 2.00 Å was taken.", "With the correction, the projection is 66% Cu d and 34% I p at the valence top, and 53% Cu s and 47% I s at the conduction bottom. Only 41% of the bottom projects on the atoms' orbitals, so much of it lies outside their spheres, which those shares don't show. The compounds of copper(I) that we compared with measurement have much Cu d at the top too. On average the gaps of three halides and an oxide came out 0.9 eV too narrow, and those of six chalcopyrites with S, Se or Te 0.3 eV.", "Band gap in r²SCAN+rVV10 itself, by our DFT code in the ground state: 1.67 eV, direct, at Γ."]}, "run_times": {"this_calculation": ["VASP, PBEsol-1/2 ground state and band-edge search, with the coarser runs that choose the correction (2 atoms, 6×6×6 k-mesh): 55 s on 16 vCPUs (AMD EPYC)."]}}